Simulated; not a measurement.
{"formula": "Ag2V2O7", "space_group": "Fdd2", "property": "relaxed structure and formation energy", "method": {"name": "r²SCAN", "program": "dft", "known_error": "On oxides and halides in our tests, it missed measured formation enthalpies by 0.07 eV per atom and volumes by 1% on average. Its competing phases and elements may have used any of our builds. Put on one zero, their energies agreed within 0.13 meV per atom in nine of ten, but about one magnetic run in fifty ended in another state."}, "notes": ["A learned potential took the relaxation's first steps, and DFT finished it. No distortion of lower symmetry was looked for, except any that an order of spins or orbitals brings, so the crystal may be unstable against one.", "The hull is built from a list of measured and predicted phases of these elements, in the same method. Most of those were relaxed by a learned potential and then loosely by DFT, which in a few left the potential's cell as it was.", "In our tests the cohesive energies of 22 transition metals missed by 0.4 eV per atom on average, and a compound carries its elements' errors in proportion.", "A label such as O1 counts that element's sites, in the structure's order.", "The formation energy is relative to fcc Ag, bcc V and O₂ molecules.", "r²SCAN can choose the wrong magnetic order, or give one to a crystal that really has none."], "caution": "Some of these results are doubtful; see the notes after them.", "structure": {"cell": {"a": 8.463, "b": 22.087, "c": 6.755}, "sites": [["Ag", "16b", 0.0976, 0.0774, 0], ["V", "16b", 0.1024, 0.3008, 0.7327], ["O", "8a", 0, 0, 0.4033], ["O", "16b", 0.0623, 0.2386, 0.2782], ["O", "16b", 0.0732, 0.3518, 0.537], ["O", "16b", 0.0822, 0.0853, 0.6882]], "relaxed_in": "r²SCAN", "before_relaxation": {"source": "a guess, made by putting other elements into another crystal's structure, and relaxing or resizing it with learned potentials", "space_group": "Fdd2", "cell": {"a": 9.142, "b": 21.548, "c": 6.709}, "sites": [["Ag", "16b", 0.1073, 0.0821, 0], ["V", "16b", 0.1046, 0.298, 0.7272], ["O", "8a", 0, 0, 0.39], ["O", "16b", 0.0446, 0.245, 0.2724], ["O", "16b", 0.0685, 0.3537, 0.5396], ["O", "16b", 0.0889, 0.0845, 0.6861]]}}, "values": {"formation_energy_eV_per_atom": -1.625, "energy_above_hull_meV_per_atom": 63, "cohesive_energy_eV_per_atom": 4.8, "band_gap_eV": 0.61, "gap_is_direct": false, "least_direct_gap_eV": 0.64, "density_g_per_cm3": 4.52, "volume_Å3_per_atom": 14.35, "magnetic_order": "antiferromagnetic", "kind_of_order_is_decided_in_this_method": true, "net_moment_μB_per_formula_unit": 0.0, "dimensions_of_bonding": 3, "is_polar": true, "nearest_neighbours_Å": {"V–O": 1.67, "Ag–O": 2.11}, "neighbours": {"Ag": "6 O (4 at 2.11 to 2.15 and 2 at 2.80 to 2.83 Å) [1 more O at 3.32 Å]", "V": "4 O at 1.67 to 1.76 Å [VO₄ tetrahedron, angles 106 to 112°]", "O1": "2 V at 1.76 Å (145° apart)", "O2": "1 V at 1.67 Å and 2 Ag at 2.11 and 2.83 Å", "O3": "1 V at 1.75 Å and 2 Ag at 2.12 and 2.15 Å", "O4": "1 V at 1.68 Å and 2 Ag at 2.12 and 2.80 Å"}, "shortest_distances_of_other_pairs_Å": {"Ag–V": 3.34, "V–V": 3.36, "Ag–Ag": 3.43}, "lowest_mixture_of_other_formulas": [{"formula": "AgVO3", "space_group": "Cm", "share_of_atoms": 0.909, "formation_energy_eV_per_atom": -1.854, "structure_is_from": "the Materials Project"}, {"formula": "O2", "space_group": "C2/m", "share_of_atoms": 0.091, "formation_energy_eV_per_atom": -0.028, "structure_is_from": "the Materials Project"}], "energy_above_that_mixture_meV_per_atom": 63}, "notes_on_the_results": {"notes": ["Through its 6 O, Ag shares edges with 3 Ag, and corners with 6 V. Through its 4 O, V shares corners with 6 Ag and 1 V (V–O–V 145°).", "Another structure of this formula, one built by analogy with a form of Cu₂V₂O₇, in space group C2/c, lies 9 meV per atom below the crystal. That structure has a formation energy of −1.635 eV per atom and 15.5 Å³ per atom, and is listed with 22 atoms in its primitive cell. On its own mesh of k-points, that structure's gap is 0.6 eV in r²SCAN (a full calculation may find another magnetic order, and a gap that differs by about 1 eV).", "The band gap is indirect, from a point near k = (0, 0, 0.49) to a point near k = (0.02, 0.15, 0.78). At their nearest, the two edges' k-points lie 0.27 Å⁻¹ apart. The least direct gap lies at a point near k = (0.04, 0.08, 0.64). Here k is in the reciprocal axes of the conventional cell.", "Without a U, the gap in r²SCAN of a compound with moments on an open d shell can be several times too narrow."]}, "run_times": {"relaxation_and_ground_state": ["The learned potential PET-OMat, first guess at the structure, which DFT may not use (22 atoms): 13 s on 4 vCPUs (Intel Xeon).", "r²SCAN single point, 2 runs (22 atoms): 34 s (32 k-points, spin-polarised) and 38 s (96 k-points, light settings) on 4 vCPUs (Intel Xeon).", "r²SCAN single point, 23 runs (spin-polarised): from 12 s (22 atoms, 96 k-points, light settings) to 75 s (44 atoms, 48 k-points, light settings) on 16 vCPUs, summing to 14 min.", "r²SCAN relaxation, 4 runs (22 atoms, spin-polarised): from 12 s (72 k-points, 2 steps) to 92 s (135 k-points, 10 steps) on 16 vCPUs, summing to 3.6 min.", "r²SCAN single point with band energies, 3 runs (22 atoms, 135 k-points, spin-polarised): from 60 s (bands at 30 k-points) to 1.7 min (bands at 55 k-points) on 16 vCPUs, summing to 4.2 min.", "Together these used 6.0 vCPU-hours."]}}